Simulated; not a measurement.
{"formula": "Ag2CuSb", "space_group": "P4/mmm", "property": "relaxed structure and formation energy", "method": {"name": "r²SCAN", "program": "dft", "known_error": "On compounds other than oxides and halides in our tests, it missed measured formation enthalpies by 0.06 eV per atom and volumes by 1.6% on average. Its competing phases and elements may have used any of our builds. Put on one zero, their energies agreed within 0.13 meV per atom in nine of ten, but about one magnetic run in fifty ended in another state."}, "notes": ["A learned potential took the relaxation's first steps, and DFT finished it. No distortion of lower symmetry was looked for, except any that an order of spins or orbitals brings, so the crystal may be unstable against one.", "The values with spin–orbit coupling rest on a further run, with no atom moved. All the others leave it out.", "The hull is built from a list of measured and predicted phases of these elements, in the same method. Most of those were relaxed by a learned potential and then loosely by DFT, which in a few left the potential's cell as it was.", "In our tests the cohesive energies of 22 transition metals missed by 0.4 eV per atom on average, and a compound carries its elements' errors in proportion.", "The states at the Fermi level are averaged over about 0.1 eV.", "The formation energy is relative to fcc Ag, fcc Cu and rhombohedral Sb.", "Our list of phases has no other structure of this formula, so none was compared."], "values": {"formation_energy_eV_per_atom": 0.131, "energy_above_hull_meV_per_atom": 131, "cohesive_energy_eV_per_atom": 2.91, "band_gap_eV": 0.0, "states_at_fermi_level_per_eV_per_atom": 0.27, "unenhanced_sommerfeld_coefficient_mJ_per_K2_per_mol_of_atoms": 0.64, "density_g_per_cm3": 9.37, "volume_Å3_per_atom": 17.77, "magnetic_order": "none", "formation_energy_with_spin_orbit_eV_per_atom": 0.133, "band_gap_with_spin_orbit_eV": 0.0, "states_at_fermi_level_with_spin_orbit_per_eV_per_atom": 0.27, "dimensions_of_bonding": 3, "is_polar": false, "nearest_neighbours_Å": {"Ag–Ag": 2.87, "Cu–Sb": 2.87}, "neighbours": {"Ag": "4 Ag at 2.87 Å, 4 Cu at 2.96 Å and 4 Sb at 2.96 Å [cuboctahedron]", "Cu": "4 Sb at 2.87 Å and 8 Ag at 2.96 Å [cuboctahedron]", "Sb": "4 Cu at 2.87 Å and 8 Ag at 2.96 Å [cuboctahedron]"}, "lowest_mixture_of_other_formulas": [{"formula": "Ag", "share_of_atoms": 0.5}, {"formula": "Cu", "share_of_atoms": 0.25}, {"formula": "Sb", "share_of_atoms": 0.25}], "energy_above_that_mixture_meV_per_atom": 131}, "structure": {"cell": {"a": 4.056, "c": 4.322}, "sites": [["Ag", "2e", 0, 0.5, 0.5], ["Cu", "1a", 0, 0, 0], ["Sb", "1c", 0.5, 0.5, 0]], "relaxed_in": "r²SCAN", "before_relaxation": {"source": "a calculated one from the Alexandria database", "space_group": "P4/mmm", "cell": {"a": 4.1, "c": 4.363}, "sites": [["Ag", "2e", 0, 0.5, 0.5], ["Cu", "1a", 0, 0, 0], ["Sb", "1c", 0.5, 0.5, 0]]}}, "notes_on_the_results": {"notes": ["No lower state came from starting with parallel spins."]}, "run_times": {"relaxation_and_ground_state": ["The learned potential PET-MAD, first guess at the structure, which DFT may not use (4 atoms): 17 s on 4 vCPUs (AMD EPYC).", "r²SCAN single point, 4 runs (4 atoms): from 5 s (432 k-points, light settings) to 7 s (432 k-points, spin-polarised, light settings) on 4 vCPUs, summing to 25 s.", "r²SCAN relaxation (4 atoms, 588 k-points, 4 steps): 9 s on 4 vCPUs (AMD EPYC).", "r²SCAN relaxation (4 atoms, 2,816 k-points, 4 steps): 8 s on 16 vCPUs (AMD EPYC).", "r²SCAN single point with band energies (4 atoms, 588 k-points, bands at 283 k-points): 9 s on 4 vCPUs (AMD EPYC).", "r²SCAN single point with density of states (4 atoms, 2,000 k-points): 15 s on 4 vCPUs (AMD EPYC).", "r²SCAN+SOC single point with density of states (4 atoms, 2,000 k-points): 22 s on 16 vCPUs (AMD EPYC).", "Together these used 13 vCPU-minutes."]}}